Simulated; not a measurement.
{"formula": "Zr8C3N2", "space_group": "C2/m", "property": "core-level shift in X-ray photoemission", "of": {"line": "N 1s", "reference": "TiN, in space group 225"}, "method": {"name": "r²SCAN without spin–orbit coupling, with a core electron lifted to the Fermi level on one atom in a supercell of 52 atoms, and the valence electrons relaxed (ΔSCF). Our own script subtracts the reference crystal's result", "program": "VASP 6.6.1", "known_error": "In our tests on 43 lines of metals it missed the measured shifts by 0.3 eV on average, and Pd's and Pt's in intermetallics were about 0.6 too high."}, "notes": ["A positive shift is a higher binding energy than the reference's. The initial-state part is from the level's depth in the ground state, and the screening part is positive where the hole is screened less well than in the reference. Satellites, vibrations and surfaces are left out.", "The level's depth is from the crystal's own cell, and the screening part from two runs of the supercell with the same settings, with the hole and without. There the hole's atom is a species of its own, and the others may have softer PAW files.", "The reference was calculated at its measured structure."], "values": {"binding_energy_from_the_fermi_level_eV": 396.98, "binding_energy_shift_eV": -0.19, "initial_state_part_eV": -0.19, "screening_part_eV": 0.0, "counted_from": "the Fermi level", "reference_counted_from": "the Fermi level"}, "structure": {"cell": {"a": 11.428, "b": 6.597, "c": 5.742, "beta": 109.82}, "sites": [["Zr", "4i", 0.1203, 0, 0.7411], ["Zr", "4i", 0.3761, 0, 0.2734], ["Zr", "8j", 0.1249, 0.2419, 0.2638], ["C", "2a", 0, 0, 0], ["C", "4h", 0, 0.2507, 0.5], ["N", "4i", 0.2501, 0, 0.5012]], "relaxed_in": "r²SCAN", "starting_structure": "a calculated one from the Alexandria database"}, "ground_state": {"method": "r²SCAN", "program": "our DFT code", "energy_above_hull_meV_per_atom": 27, "magnetic_order": "none"}, "run_times": {"this_property": ["VASP, r²SCAN ground state with its core levels, 2 runs: 46 s (2 atoms, 22×22×22 k-mesh) and 5.7 min (13 atoms, 448 k-points) on 16 vCPUs (AMD EPYC).", "VASP, r²SCAN ΔSCF core-level binding energy from a ground state and a core-hole run, 2 runs: 6.1 min (54 atoms, 4×4×4 k-mesh) and 8.4 min (52 atoms, 32 k-points) on 16 vCPUs (AMD EPYC).", "Together these used 5.6 vCPU-hours.", "Its runs, timed or not, include those on its reference."]}}